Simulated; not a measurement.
{"material": "amorphous Ag₈Se₉₂", "family": "infrared chalcogenide glasses", "design": {"base": "Se", "second": "Ag", "second_percent": 8, "third": null, "third_percent": 0, "fourth": null, "fourth_percent": 0}, "nominal_atomic_percent": {"Ag": 8.0, "Se": 92.0}, "method": "The learned potential PET-MAD-S 1.6 cooled 6 melts of about 100 atoms (starting temperature 700 to 800 K) at 5.3 to 6.1 K/ps, under 1 GPa and with its pressure corrected to DFT's, to 45% of their starting temperature, and then to 300 K in a few ps. r²SCAN+rVV10 then relaxed each glass's atoms and volume at 0 K. The melts were cooled under a load, which was chosen to bring six trial glasses near their measured densities. So fast a quench leaves more disorder than a real glass has, and the composition may really crystallise or unmix. VASP then calculated the cells in r²SCAN+rVV10 at one k-point, without spin. A cell counts as relaxed if no force is over 0.15 eV/Å. A learned potential proposes how the ions follow a strain or a field, and directions in which it slides are pinned. That can leave one cell's modulus a fifth too high. The moduli are Voigt's averages, an upper bound. Neighbours are counted within 0.4 Å of the sum of their covalent radii but not across four-membered rings, and their means are over the atoms. The mean bond length averages each kind of bond's median. The formation energy is from the elements' crystals and molecules, whose runs had their own cutoff and k-meshes, with no correction. The electrons' responses are plain r²SCAN's. The spectrum is of independent electrons on a finer mesh, with the empty bands raised by HSE06's shift. Tauc's line is fitted where α is 100,000 to 400,000 per cm. The index is at 1550 nm, from that spectrum alone. The index leaves out the defects' absorption, below the Tauc gap or under 0.25 eV in r²SCAN. A nearly gapless cell's index can be a fifth from the others'.", "check_against_measurements": {"summary": "Against measurements on chalcogenide films and glasses, this method's mean error, and its root-mean-square error in a change, were: density 3% low and 4% (32 cases, and 1 with no value); Young's modulus 14% low and 20% (32 cases); index 7% high and 11% (18 cases); dielectric constant κ 4% high and 24% (8 cases, and 2 with no value); Tauc gap 22% low and 29% (27 cases). Over amorphous materials of all sorts, they were 1% high and 2% for 50 bond lengths, and 1% high and 13% for 53 coordination numbers. Between like materials the Tauc gap did no better than predicting no change. There were too few cases to judge dielectric constant κ. No formation energy or thermal conductivity was compared.", "properties": {"density": {"bar": "met", "least_change_taken_as_resolved": "10%"}, "Young's modulus": {"bar": "missed, with an error in a change of 20%, against a bar of 13% and 44% for predicting no change", "least_change_taken_as_resolved": "22%"}, "refractive index": {"bar": "missed, with an error in a change of 11%, against a bar of 3.5% and 22% for predicting no change", "least_change_taken_as_resolved": "13%"}, "mean bond length": {"bar": "missed, with an error in a change of 2.7% among films, against a bar of 2% and 22% for predicting no change", "least_change_taken_as_resolved": "4%"}, "mean coordination number": {"bar": "missed, with an error in a change of 13% (15% among films), against a bar of 10% and 69% for predicting no change", "least_change_taken_as_resolved": "17%"}}, "failed": {"Tauc gap, between like materials": "an error in a change of 29%, against a bar of 9% and 24% for predicting no change"}}, "remarks": ["Tauc's line is fitted to the cells' mean r²SCAN spectrum of independent electrons, raised by that much, where α is 100,000 to 400,000 cm⁻¹."], "density_g_per_cm3": {"mean": 4.668, "standard_error": 0.014, "cells": 6}, "youngs_modulus_gpa": {"mean": 15.308, "standard_error": 0.653, "cells": 6}, "refractive_index": {"mean": 3.111, "standard_error": 0.044, "cells": 4}, "tauc_gap_ev": {"mean": 1.035, "standard_error": 0.034, "cells": 4}, "mean_coordination": {"mean": 2.387, "standard_error": 0.022, "cells": 6}, "mean_bond_length_angstrom": {"mean": 2.447, "standard_error": 0.006, "cells": 6}, "formation_energy_ev_per_atom": {"mean": 0.088, "standard_error": 0.002, "cells": 6}, "reuss_lower_bound_on_youngs_modulus_gpa": 13.783, "neighbours": {"Ag": {"Ag": {"number": 0.417, "median_distance_angstrom": 3.03}, "Se": {"number": 3.854, "median_distance_angstrom": 2.653}}, "Se": {"Ag": {"number": 0.335, "median_distance_angstrom": 2.653}, "Se": {"number": 1.888, "median_distance_angstrom": 2.363}}}, "spectrum": {"note": "Near and below the gap it includes the defect states that so fast a quench leaves.", "photon_energy_ev": [0.5, 1.0, 1.5, 2.0, 2.5, 3.0, 3.5, 4.0], "epsilon_2": [3.987, 3.602, 2.498, 4.833, 7.096, 8.427, 8.635, 8.248]}, "notes_on_the_results": {"remarks": ["Cell 1 gave no response to a field. Its gap in r²SCAN is under 0.25 eV, which is too narrow for a finite field.", "Cell 2 gave no response to a field. Its ε∞ was very uneven or far too large, as a level in the gap can make it, and is left out.", "Cell 3 gave no response to a field. Its gap in r²SCAN is under 0.25 eV, which is too narrow for a finite field.", "Cell 4 gave no response to a field. The electrons didn't reach self-consistency.", "HSE06's highest filled and lowest empty levels at Γ, which may be a defect's, lie 0.32, 0.52, 0.28, 0.55 eV apart in the cells. It puts the six levels on each side of the gap 0.44 eV further apart, on average, than r²SCAN does.", "The cells' own indices are 3.108, 3.016, 3.228, 3.090, and those cells' mean density is 4.658 g/cm³."]}, "run_times": ["melt and quench on the learned potential PET-MAD-S 1.6 (with VASP's single points, to correct its pressure), 6 runs (100 atoms): 6,003 to 8,448 s each on 4 vCPUs (AMD EPYC).", "r²SCAN+rVV10 relaxation in VASP, 6 runs (100 atoms): 1,022 to 2,363 s each on 16 vCPUs (AMD EPYC).", "r²SCAN response to a field in VASP, with no result, 3 runs: 104 to 9,102 s each on 16 vCPUs (AMD EPYC).", "r²SCAN+rVV10 elastic constants in VASP, 6 runs (100 atoms): 876 to 3,050 s each on 16 vCPUs (AMD EPYC, Intel Xeon).", "HSE06 levels in VASP, 4 runs (100 atoms): 209 to 486 s each on 16 vCPUs (AMD EPYC, Intel Xeon).", "r²SCAN optical spectrum in VASP, 4 runs (100 atoms): 503 to 721 s each on 16 vCPUs (AMD EPYC, Intel Xeon).", "r²SCAN response to a field in VASP (100 atoms): 8,758 s on 16 vCPUs (AMD EPYC).", "r²SCAN+rVV10 force constants in VASP (100 atoms): 605 s on 16 vCPUs (AMD EPYC)."]}